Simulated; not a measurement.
{"formula": "AgRuTeO6", "space_group": "P-31c", "property": "lattice thermal conductivity", "of": {"temperature_K": 300}, "method": {"name": "the phonons' Boltzmann equation with three-phonon, four-phonon and isotope scattering but none by spins, and wave-like tunnelling between branches, on forces from r²SCAN", "program": "The DFT code, phono3py 4.13 and FourPhonon 1.3, with our own scripts for the force constants", "known_error": "In our test of r²SCAN near 300 K on 44 crystals that are bonded in three dimensions, it lay typically 13% above single crystals' measured values and 50% above polycrystals', and one in ten was off by a factor of 2. None of those was a metal or a magnet, or held hydrogen."}, "notes": ["The crystal is taken as perfectly ordered, and any mixing of its elements on one kind of site, as in a solid solution, would usually lower the conductivity, and greatly if their masses differ widely.", "The conductivity is a mean over directions, for the perfect lattice as it is at 0 K, whether or not that survives to this temperature.", "The force constants were fitted to the forces in 40 randomly displaced supercells, without the long-range forces of Born charges, for which the crystal's gap in r²SCAN is too narrow.", "The strongest bonds set the cubic forces' share, which says little of a loosely held atom.", "The carriers' medians are weighted by the heat that each mode carries, and that of the free path needn't be the product of the other two. These medians follow whichever modes still carry the heat, so more scattering can raise them.", "The carriers' speed along a direction is only its part that way, and the figures that name no direction are of the mean.", "Branches are counted from the lowest at each wavevector.", "The phonons' mesh has 405 wavevectors, and a listed mode's share of the heat is that of all its equivalent wavevectors together. The modes nearest Γ also stand for the longer waves that the mesh misses, so their shares, and those of the lowest frequencies, depend on the mesh. The four-phonon rates are sampled at random, so the lifetime and share of a mode that is scattered mostly that way can be far off.", "Tunnelling between branches is in the conductivity, and is left out of the shares of the heat and of the medians.", "The heat capacity and the diffusivity too are the vibrations' alone.", "Wavevectors q are in the reciprocal axes of the conventional cell.", "The values leave out spin–orbit coupling.", "The remaining notes are on the crystal's structure and ground state.", "The magnetic orders were compared without spin–orbit coupling, which is strong on Ru, and can change which is lowest.", "r²SCAN can choose the wrong magnetic order, or give one to a crystal that really has none."], "caution": "Some of these results are doubtful; see the notes after them.", "structure": {"cell": {"a": 5.192, "c": 10.003}, "sites": [["Ag", "2b", 0, 0, 0], ["Ru", "2c", "1/3", "2/3", 0.25], ["Te", "2d", "2/3", "1/3", 0.25], ["O", "12i", -0.0016, 0.372, 0.1432]], "relaxed_in": "r²SCAN", "starting_structure": "a calculated one from the Alexandria database"}, "values": {"conductivity_W_per_m_K": 5.8, "conductivity_by_axis_W_per_m_K": {"a": 7.8, "b": 7.8, "c": 1.8}, "isotopically_pure_conductivity_W_per_m_K": 5.8, "conductivity_in_100_nm_grains_W_per_m_K": 4.4, "conductivity_by_axis_within_one_100_nm_grain_W_per_m_K": {"a": 5.9, "b": 5.9, "c": 1.4}, "frequency_below_which_heat_is_carried_in_100_nm_grains_cm-1": {"50%": 71, "90%": 275}, "percent_of_heat_by_the_lowest_three_branches_in_100_nm_grains": 36, "lattice_thermal_diffusivity_mm2_per_s": 2.4, "isochoric_heat_capacity_MJ_per_m3_K": 2.42, "heat_carriers": {"median_free_path_nm": 24, "median_speed_km_per_s": 2.5, "median_lifetime_ps": 9.9, "percent_of_heat_capacity_that_carries_half_the_heat": 2.7}, "heat_carriers_along_the_best_direction": {"median_speed_km_per_s": 2.1, "median_lifetime_ps": 9.9, "percent_of_heat_capacity_that_carries_half_the_heat": 1.5}, "heat_carriers_along_the_worst_direction": {"median_speed_km_per_s": 1.2, "median_lifetime_ps": 11, "percent_of_heat_capacity_that_carries_half_the_heat": 0.76}, "frequency_below_which_heat_is_carried_cm-1": {"50%": 62, "90%": 252}, "percent_of_heat_by_frequency_cm-1": {"0 to 50": 31, "50 to 100": 41, "100 to 150": 10, "150 to 200": 6, "200 to 250": 2, "250 to 300": 6, "over 300": 4}, "percent_of_heat_by_branch": {"1": 11, "2": 20, "3": 9, "4": 21, "5": 6, "6": 3, "7 to 54": 31}, "modes_that_carry_the_most_heat": [{"branch": 4, "at": "q = (1/9, 0, 1/5)", "equivalent_wavevectors": 12, "frequency_cm-1": 52, "speed_km_per_s": 5.5, "lifetime_ps": 14, "percent_of_heat": 6.2}, {"branch": 4, "at": "q = (1/9, 0, 0)", "equivalent_wavevectors": 6, "frequency_cm-1": 50, "speed_km_per_s": 5.7, "lifetime_ps": 20, "percent_of_heat": 5.9}, {"branch": 2, "at": "q = (1/9, 0, 0)", "equivalent_wavevectors": 6, "frequency_cm-1": 24, "speed_km_per_s": 2.8, "lifetime_ps": 55, "percent_of_heat": 3.8}, {"branch": 5, "at": "q = (1/9, 0, 2/5)", "equivalent_wavevectors": 12, "frequency_cm-1": 58, "speed_km_per_s": 4.7, "lifetime_ps": 10, "percent_of_heat": 2.7}, {"branch": 2, "at": "q = (1/9, 0, 1/5)", "equivalent_wavevectors": 12, "frequency_cm-1": 26, "speed_km_per_s": 2.6, "lifetime_ps": 20, "percent_of_heat": 2.0}, {"branch": 2, "at": "q = (2/9, −1/9, 1/5)", "equivalent_wavevectors": 6, "frequency_cm-1": 43, "speed_km_per_s": 2.7, "lifetime_ps": 43, "percent_of_heat": 1.9}, {"branch": 2, "at": "q = (1/9, 1/9, 0)", "equivalent_wavevectors": 6, "frequency_cm-1": 42, "speed_km_per_s": 2.9, "lifetime_ps": 27, "percent_of_heat": 1.4}, {"branch": 3, "at": "q = (0, 0, 1/5)", "equivalent_wavevectors": 2, "frequency_cm-1": 22, "speed_km_per_s": 3.2, "lifetime_ps": 47, "percent_of_heat": 1.2}], "heat_capacity_weighted_anharmonic_linewidth_percent_of_frequency": 1.5, "cubic_forces_at_classical_thermal_displacements_percent_of_harmonic": 15, "four_phonon_percent_of_heat_carrying_phonons_scattering": 16, "tunnelling_percent_of_conductivity": 4}, "ground_state": {"method": "r²SCAN", "program": "dft", "energy_above_hull_meV_per_atom": 0, "magnetic_order": "antiferromagnetic"}, "notes_on_the_results": {"notes": ["The forces are those of the antiferromagnetic state that was calculated, at 0 K. Its spins then have less symmetry than the crystal, so the fit averages the force constants over their domains, and misses the harmonic forces by 1.9%. Heat that the spins carry is left out, and so is their scattering of phonons. That scattering would lower the lattice's part, above all where the spins are disordered. In our test at 300 K, MnF₂, MnO and MnTe, and NiO and Fe₂O₃ with a U, came out at 0.7 to 1.4 times their measured conductivities, but Cr₂O₃ at 3.4 times.", "The conductivity would be 24% higher without four-phonon scattering, and 2% lower in the relaxation-time approximation.", "Our own correction for the longest sound waves, which phono3py's mesh samples poorly, gives 9% of the conductivity.", "The grains' walls are taken to scatter every phonon. The conductivity in grains includes 0.22 W/(m K) of tunnelling, which was calculated again with the walls' scattering added to the modes' widths. The values by axis within one grain include tunnelling.", "Tunnelling isn't calculated again for the mean values without four-phonon scattering and with one isotope of each element, but is held at 0.22 W/(m K).", "By the fitted force constants, the lowest optical mode at Γ is 39 cm⁻¹, moving the atoms mostly perpendicular to c, with 39% of its kinetic energy on Te, 31% on Ru and 30% on O; and the lowest mode of the waves that double the cell, at A, is 24 cm⁻¹, moving the atoms mostly perpendicular to c, with 32% of its kinetic energy on Te, 26% on Ru, 25% on O and 17% on Ag. Under 40 cm⁻¹ the fit can be off by tens of cm⁻¹, and can hide a weak instability. A mode can be low because its atoms are heavy, so these shares needn't show which atom is held most loosely.", "A separate calculation of its harmonic spectrum, by frozen waves, found no imaginary mode at its own wavevectors.", "The remaining notes are on the crystal's structure and ground state.", "A non-collinear magnetic order, of which none was calculated, is likely to be lower.", "In its magnetic order, a distortion shifts atoms by up to 0.02 Å, which is averaged out in the structure that is given.", "The ground state's band edges weren't searched for again with spin–orbit coupling, so its gap with that may be too wide.", "Without a U, the gap in r²SCAN of a compound with moments on an open d shell can be several times too narrow."]}, "run_times": {"this_property": ["Drawing of randomly displaced supercells: 4 s on 4 vCPUs (AMD EPYC).", "r²SCAN single point, 42 runs (spin-polarised): from 98 s (108 atoms, 18 k-points) to 5.4 min (180 atoms, 12 k-points) on 16 vCPUs (AMD EPYC), summing to 2.9 h.", "r²SCAN single point, 2 runs (180 atoms, 32 k-points, spin-polarised): 7.7 to 13 min each on 32 vCPUs (Intel Xeon).", "phono3py and FourPhonon, phonon Boltzmann transport with three-phonon scattering and randomly sampled four-phonon processes, after a fit of force constants to given forces (18 atoms, 405 three-phonon q-points): 4.0 min on 16 vCPUs (AMD EPYC).", "Together these used 58 vCPU-hours."]}}